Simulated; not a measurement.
{"fragment": "Mo(C6H6)", "formula": "MoC6H6", "covered_by": "O*, 20 in the cell, or 11.4 a nm²", "abbreviations": {"C6H6": "benzene, C6H6"}, "face": "Mo(110)", "about": "Part of a network of reactions for the thermal atomic layer deposition of Mo on itself. The slab was cut from the crystal at rev-vdW-DF2's lattice (a = 3.149 Å), and is 6.7 Å thick, with its lowest 50% of atoms held. In rev-vdW-DF2's tests of this slab with Cl, CO and an adatom, a finer k-mesh than the energies' moved an energy of adsorption by up to 0.03 eV (1.5%), a wider cell (where the site was the same) by 0.02 eV (0.8%), and more held layers by 0.02 eV (0.9%), where the percentages are of those energies' mean size. ", "method": "Plane-wave PAW DFT in our DFT code. rev-vdW-DF2 made the structures and vibrations, from starts that learned potentials proposed, and r²SCAN+rVV10, optB88-vdW and RPBE are single points on those structures. optB88-vdW is close kin to rev-vdW-DF2, so their agreement shows little. RPBE has no dispersion, so it binds large fragments too weakly, to the slab and to each other. A star marks what is adsorbed. Energies are electronic, with no zero-point energy unless they say so. PET-MAD ran with D3 dispersion. The slab is Mo100, with its lowest 50 atoms held, in a cell of 1.75 nm² by 25 Å, with a dipole correction. Its k-mesh is 2×2 shifted for structures and 3×3 for energies, which are extrapolated from a Gaussian smearing of 0.2 eV. Each energy had a search for lower electronic states. rev-vdW-DF2's also tested for a magnet, and the other methods have spin only where it found one. In a bond or a structure the slab's atoms are marked (s) and the layer's (l), and z is from the slab's highest atom under the layer alone. Atoms count as bonded within 1.22 times the sum of their covalent radii plus 0.1 Å, and hollows of different stacking aren't told apart. Wavenumbers are with the slab held still, so by the reduced mass the stretch of a bond to one of its atoms is too low, by up to about half where that atom is much the lighter. The layer is held still too, so the stretch of a heavy atom's bond to one of its light atoms can be several times too low. The layer's copies are spectators, and whatever the equation names is added to them. Every structure has that same count, which stay whole on the slab but are arranged anew, and its energy is taken against the layer alone, as its own search arranged it, which needn't be the lowest way. What is added can squeeze the spectators into the rest of a small cell, which can cost more than on a wide face at this coverage. Only a metal atom that is added, bare or in a complex, may bond to spectators, and not if one of its ligands is their like. Any other bond to one counts as another species, and so as another step. Whether such a layer would form, or last at a process's temperature, isn't tested here.", "the_layer_alone_in_rev-vdW-DF2": {"copies_by_their_bonds": {"O to 3 Mo": 16, "O to 4 Mo": 4}}, "known_errors": ["Against 9 binding energies of H, O and small molecules on Ru, Rh and Ir, derived from measurements, the mean absolute error was 0.33 eV (29% of the mean size) in rev-vdW-DF2, 0.49 (43%) in r²SCAN+rVV10, 0.33 (29%) in optB88-vdW and 0.29 (25%) in RPBE. In rev-vdW-DF2, all of them were too strong. RPBE's error is mostly that of NH₃ and two alkanes, which it binds too weakly or not at all. In rev-vdW-DF2, 7 differences between them of over 0.2 eV (0.61 on average) were 25% off, and 100% had the right sign. So rev-vdW-DF2 missed our pass mark (0.2 eV and 25%, with differences under 50% off and 85% right in sign). Trends between faces are barely tested. No measured case had a halogen, a precursor or a large ligand, or was on Mo or a compound.", "In all 26 whole reactions that were checked against tabulated enthalpies (of metal halides, carbonyls and RuO₄), all four methods put the way from the gaseous precursor to the film too far uphill, by a mean 1.6 to 1.9 eV a molecule (47% to 57% of the mean size). Their spread doesn't show this error, and how it's shared among the steps is unknown.", "That check is of clean faces. Among spectators only two values were checked, water's binding among O on Ru and CO's barrier to burning among O on Rh (with 0.44 of a layer, against the measured 0.5), and the mean absolute error was 0.18 eV (20% of the mean size) in rev-vdW-DF2, 0.33 (37%) in r²SCAN+rVV10, 0.18 (21%) in optB88-vdW and 0.27 (30%) in RPBE. These are too few for a pass.", "A lower arrangement may exist. A fragment that is no step's reactant has seldom had such a start.", "Of 161 random states and tops on covered faces, a search twice as long from another seed found one lower by over 0.1 eV for 29 (18%), by 1.12 eV at most, and only a higher one for 25. It found one for 1 of the 2 that had none.", "In 14 random cases with no spin in the narrower cells, VASP's r²SCAN+rVV10 gave the saddles' heights over their two ends within 0.008 eV of this program's on average (1.0% of their mean size), and 0.04 eV at worst."], "search": "The learned potential PET-MAD relaxed 73 starts, and then 48 changes to the lowest. Some were set aside, as it broke up (2 starts). Another learned potential relaxed the lowest again. DFT relaxed 4 of the proposed structures.", "reaction": "Mo(solid) + 6 CH4(g) → Mo(C6H6)* + 9 H2(g)", "its_energy_eV": {"covered": {"rev-vdW-DF2": 6.08, "r²SCAN+rVV10": 6.78, "optB88-vdW": 5.92, "RPBE": 8.04, "range": "2.12 eV, 32% of their mean size (0.86 eV without RPBE)", "signs": "agree"}, "clean": {"rev-vdW-DF2": 4.95, "r²SCAN+rVV10": 5.63, "optB88-vdW": 5.02, "RPBE": 7.16}}, "rise_from_the_clean_face_eV": {"rev-vdW-DF2": 1.13, "r²SCAN+rVV10": 1.15, "optB88-vdW": 0.9, "RPBE": 0.87, "range": "0.28 eV, 28% of their mean size (0.25 eV without RPBE)", "signs": "agree"}, "in_rev-vdW-DF2": {"bonded": "Mo to 4 Mo; Mo to a spectator's O", "bonded_on_the_clean_face": "Mo to 4 Mo; C to 1 Mo (×3); C to 3 Mo; C to 2 Mo (×2)", "bonds_to_the_slab_Å": {"Mo1–Mo(s)": [2.54, 2.63, 2.96, 3.01]}, "own_bonds_Å": {"Mo1–C2": 2.38, "Mo1–C4": 2.33, "C2–C4": 1.42, "Mo1–C6": 2.35, "C4–C6": 1.43, "Mo1–C8": 2.39, "C6–C8": 1.41, "Mo1–C10": 2.32, "C8–C10": 1.42, "Mo1–C12": 2.34, "C2–C12": 1.41, "C10–C12": 1.43}, "bader_charge_e": 0.74, "bader_charges_e": {"Mo1": 0.78, "C2": -0.08, "C4": -0.11, "C6": -0.09, "C8": -0.07, "C10": -0.12, "C12": -0.11}, "work_function_eV": {"the_layer_alone": 6.07, "with_it": 4.97}, "wavenumbers_cm-1": "50 80 98 122 147 196 288 314 324 382 412 585 589 621 764 845 861 904 939 960 963 989 996 1008 1124 1134 1140 1314 1352 1422 1426 1466 1487 3097 3107 3110 3117 3119 3129", "to_the_nearest_spectators_Å": ["Mo1–O(l) 2.04", "H7–O(l) 2.94", "H9–O(l) 3.30"], "structure_Å": "Mo1 0.00 0.00 1.95; C2 -0.29 0.85 4.14; H3 -0.32 1.92 4.38; C4 -1.48 0.20 3.74; H5 -2.42 0.74 3.70; C6 -1.43 -1.19 3.39; H7 -2.34 -1.72 3.13; C8 -0.19 -1.88 3.41; H9 -0.16 -2.93 3.12; C10 1.01 -1.18 3.67; H11 1.96 -1.70 3.62; C12 0.96 0.19 4.08; H13 1.88 0.73 4.30; Mo(s) -1.06 -1.40 0.00; Mo(s) -1.86 1.15 -0.05; Mo(s) 1.71 -1.56 0.02; Mo(s) 0.95 1.01 -0.19; O(l) -0.33 1.87 1.19; O(l) -4.19 -2.86 1.14; O(l) -0.51 -5.59 1.20"}, "notes": ["Some of the clean face's values are from a cell of another width.", "Mo(C6H6)* is bound differently on the clean face (Mo to 4 Mo; C to 1 Mo (×3); C to 3 Mo; C to 2 Mo (×2)), so the two faces' values are of unlike states."], "doubts": ["Some of these results are doubtful; see the notes after them."], "notes_on_the_results": {"doubts": ["Mo(C6H6)* on the clean face has a ring that lies on the slab, and holds its Mo by only one carbon, so it's well on the way to splitting."]}, "run_times": ["a search for a fragment's layers with the learned potential PET-MAD (137 atoms): 3,365 s on 16 vCPUs (AMD EPYC).", "anneals by molecular dynamics, and relaxations with a learned potential, and not DFT (120 atoms): 127 s on one shared H100.", "relaxations with a learned potential, and not DFT, 2 runs (120 to 133 atoms): 2 to 3 s each on one shared H100.", "rev-vdW-DF2 relaxation of a slab in our DFT code, 9 runs (120 to 133 atoms): 97 to 8,747 s each on 16 vCPUs (AMD EPYC, Intel Xeon).", "rev-vdW-DF2 single point on a slab in our DFT code, with a search for lower electronic states, 3 runs (120 atoms): 42 to 709 s each on 16 vCPUs (AMD EPYC).", "a search for a fragment's poses with the learned potential PET-MAD (113 atoms): 899 s on 16 vCPUs (Intel Xeon).", "a search for a fragment's poses among spectators with the learned potential PET-MAD (133 atoms): 781 s on 16 vCPUs (Intel Xeon).", "r²SCAN+rVV10 single point on a slab in our DFT code, with a search for lower electronic states, 2 runs (120 to 133 atoms): 326 to 1,525 s each on 16 vCPUs (AMD EPYC, Intel Xeon).", "optB88-vdW single point on a slab in our DFT code, with a search for lower electronic states, 2 runs (120 to 133 atoms): 104 to 207 s each on 16 vCPUs (AMD EPYC, Intel Xeon).", "RPBE single point on a slab in our DFT code, with a search for lower electronic states, 2 runs (120 to 133 atoms): 114 to 160 s each on 16 vCPUs (AMD EPYC, Intel Xeon).", "a run of our DFT code that needed more memory (133 atoms): 283 s on 16 vCPUs (AMD EPYC).", "rev-vdW-DF2 single point on a slab in our DFT code, with a search for lower electronic states (133 atoms): 479 s on 32 vCPUs (Intel Xeon).", "rev-vdW-DF2 force constants of an adsorbate by finite differences in our DFT code, 3 runs (133 atoms): 1,011 to 3,003 s each on 16 vCPUs (AMD EPYC, Intel Xeon)."]}